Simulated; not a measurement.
{"formula": "V3Te4", "space_group": "C2/m", "property": "lattice thermal conductivity", "of": {"temperature_K": 300}, "method": {"name": "harmonic phonons by finite displacements in r²SCAN", "program": "Our DFT code for the forces and phonopy 4.13 for the interpolation, with our own scripts for the force constants and sums", "known_error": "In our tests of r²SCAN, 11 of 136 crystals with a measured structure had an imaginary mode, and in 7 crystals whose lowest mode was at 20i to 73i cm⁻¹, VASP's lay within 9 cm⁻¹ of it."}, "notes": ["The electrons are smeared by 0.15 eV, which weakens any anomaly that comes from the Fermi surface.", "The k-points can move a metal's low modes far: in our tests a denser mesh raised one by half in one metal, and made a large imaginary one real in another.", "Wavevectors q are in the reciprocal axes of the conventional cell.", "The values leave out spin–orbit coupling.", "The remaining notes are on the crystal's structure and ground state.", "r²SCAN can give a metal moments that are too large, or that the real one lacks, and can choose the wrong order.", "r²SCAN's large moments on V made several metals' volumes over 5% too large in our tests."], "caution": "The crystal's structure or ground state is in some doubt; see the notes after the results.", "structure": {"cell": {"a": 14.044, "b": 3.995, "c": 6.932, "beta": 118.02}, "sites": [["V", "2a", 0, 0, 0], ["V", "4i", 0.2567, 0, 0.2873], ["Te", "4i", 0.1134, 0, 0.4518], ["Te", "4i", 0.3647, 0, 0.0253]], "relaxed_in": "r²SCAN", "starting_structure": "a measured one from the Crystallography Open Database"}, "values": {"conductivity_W_per_m_K": null}, "ground_state": {"method": "r²SCAN", "program": "our DFT code", "energy_above_hull_meV_per_atom": 0, "magnetic_order": "ferromagnetic", "kind_of_order_is_decided_in_this_method": false}, "notes_on_the_results": {"notes": ["No conductivity was calculated, since the Boltzmann equation needs every phonon to be real.", "There are imaginary modes at 3 of the 6 wavevectors that were calculated. The lowest calculated mode is 40i cm⁻¹ at q = (0, 0, 1/2). It has 55% of its kinetic energy on Te and 45% on V, and moves the atoms mostly along b. V moves furthest. So in r²SCAN the crystal would distort at 0 K, but that functional can invent such a mode in a magnetic metal. In our test it gave a stable ferromagnet (hcp Co) a mode of about 250i cm⁻¹ in two codes, where PBEsol has a real one at 266 cm⁻¹.", "The remaining notes are on the crystal's structure and ground state.", "Its volume ends 10% larger and its cell's b ends 8% longer than in the measured structure from which it began, which is beyond the usual error.", "Learned potentials relaxed some other structures of this formula and put them higher, and DFT didn't calculate them, so one may still be lower.", "The magnetic order is undecided, since the lowest states are too close to rank with confidence."]}, "run_times": {"this_property": ["Our DFT code, r²SCAN single point, 65 runs (spin-polarised): from 59 s (7 atoms, 512 k-points) to 6.5 min (14 atoms, 256 k-points) on 16 vCPUs, summing to 3.2 h.", "phonopy, phonon spectrum and thermal properties from given force constants (7 atoms): 1 s on 4 vCPUs (Intel Xeon).", "phonopy, phonon density of states from given force constants (7 atoms): 1 s on 4 vCPUs (Intel Xeon).", "Together these used 52 vCPU-hours."]}}